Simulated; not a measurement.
{"formula": "Fe10O9F11", "space_group": "P1", "property": "electric field gradients and quadrupole couplings", "method": {"name": "r²SCAN+U (U = 2.5 eV on Fe)", "program": "dft", "known_error": "In our tests on 74 crystals, none a known magnet or with a U, 83 quadrupole couplings lay typically 10% from the measured ones, but small ones can be far off, and in four salts with nearly degenerate d orbitals Fe's Mössbauer splittings were mostly 1.6 to 3 times too large."}, "notes": ["The gradients are for atoms at rest. Vzz is the tensor's principal value of largest size. A coupling is the size of eQVzz/h, for the isotope's tabulated quadrupole moment Q (Stone, IAEA, INDC(NDS)-0833, 2021). A site's number counts its element's sites in the structure's order.", "The gradients are those of the magnetic state, whose order, uneven filling of the orbitals or slight distortion can give a site a gradient or an asymmetry that the structure's symmetry forbids. Where it makes a site's atoms differ, the largest is given. An NQR line leaves out the hyperfine field of that order, which would split it.", "The remaining notes are on the crystal's structure and ground state.", "In our tests on five chlorides and bromides, the gap in r²SCAN with a U was up to 1.5 eV too narrow. We have tested no fluoride, whose gap may be several eV too narrow.", "r²SCAN+U can choose the wrong magnetic order, or give one to a crystal that really has none."], "caution": "Some of these results are doubtful; see the notes after them.", "values": {"sites": {"Fe1": {"Vzz_1e21_V_per_m2": 5.23, "asymmetry": 0.29}, "Fe2": {"Vzz_1e21_V_per_m2": 5.28, "asymmetry": 0.39}, "Fe3": {"Vzz_1e21_V_per_m2": 5.29, "asymmetry": 0.4}, "Fe4": {"Vzz_1e21_V_per_m2": 5.63, "asymmetry": 0.45}, "Fe5": {"Vzz_1e21_V_per_m2": 9.77, "asymmetry": 0.84}, "Fe6": {"Vzz_1e21_V_per_m2": -8.31, "asymmetry": 0.8}, "Fe7": {"Vzz_1e21_V_per_m2": -8.34, "asymmetry": 0.83}, "Fe8": {"Vzz_1e21_V_per_m2": 7.01, "asymmetry": 0.77}, "Fe9": {"Vzz_1e21_V_per_m2": 8.53, "asymmetry": 0.54}, "Fe10": {"Vzz_1e21_V_per_m2": 7.19, "asymmetry": 0.65}, "O1": {"Vzz_1e21_V_per_m2": -5.99, "asymmetry": 0.51, "Vzz_axis": "at 89° to its shortest bond (to Fe)", "isotope": "17O", "quadrupole_coupling_size_MHz": 3.71, "highest_NQR_line_MHz": 1.06}, "O2": {"Vzz_1e21_V_per_m2": -5.77, "asymmetry": 0.59, "Vzz_axis": "at 89° to its shortest bond (to Fe)", "isotope": "17O", "quadrupole_coupling_size_MHz": 3.57, "highest_NQR_line_MHz": 1.01}, "O3": {"Vzz_1e21_V_per_m2": -5.65, "asymmetry": 0.55, "Vzz_axis": "at 89° to its shortest bond (to Fe)", "isotope": "17O", "quadrupole_coupling_size_MHz": 3.5, "highest_NQR_line_MHz": 0.997}, "O4": {"Vzz_1e21_V_per_m2": -4.0, "asymmetry": 0.3, "Vzz_axis": "at 90° to its shortest bond (to Fe)", "isotope": "17O", "quadrupole_coupling_size_MHz": 2.48, "highest_NQR_line_MHz": 0.731}, "O5": {"Vzz_1e21_V_per_m2": -5.61, "asymmetry": 0.3, "Vzz_axis": "at 90° to its shortest bond (to Fe)", "isotope": "17O", "quadrupole_coupling_size_MHz": 3.47, "highest_NQR_line_MHz": 1.02}, "O6": {"Vzz_1e21_V_per_m2": -5.46, "asymmetry": 0.24, "Vzz_axis": "at 90° to its shortest bond (to Fe)", "isotope": "17O", "quadrupole_coupling_size_MHz": 3.38, "highest_NQR_line_MHz": 1.0}, "O7": {"Vzz_1e21_V_per_m2": -5.55, "asymmetry": 0.32, "Vzz_axis": "at 89° to its shortest bond (to Fe)", "isotope": "17O", "quadrupole_coupling_size_MHz": 3.44, "highest_NQR_line_MHz": 1.01}, "O8": {"Vzz_1e21_V_per_m2": -5.41, "asymmetry": 0.23, "Vzz_axis": "at 89° to its shortest bond (to Fe)", "isotope": "17O", "quadrupole_coupling_size_MHz": 3.35, "highest_NQR_line_MHz": 0.994}, "O9": {"Vzz_1e21_V_per_m2": -4.0, "asymmetry": 0.28, "Vzz_axis": "at 89° to its shortest bond (to Fe)", "isotope": "17O", "quadrupole_coupling_size_MHz": 2.48, "highest_NQR_line_MHz": 0.732}, "F1": {"Vzz_1e21_V_per_m2": -8.01, "asymmetry": 0.94}, "F2": {"Vzz_1e21_V_per_m2": -8.0, "asymmetry": 0.94}, "F3": {"Vzz_1e21_V_per_m2": -7.62, "asymmetry": 0.64}, "F4": {"Vzz_1e21_V_per_m2": -8.06, "asymmetry": 0.5}, "F5": {"Vzz_1e21_V_per_m2": -8.06, "asymmetry": 0.41}, "F6": {"Vzz_1e21_V_per_m2": -7.71, "asymmetry": 0.68}, "F7": {"Vzz_1e21_V_per_m2": -8.03, "asymmetry": 0.93}, "F8": {"Vzz_1e21_V_per_m2": -8.19, "asymmetry": 0.51}, "F9": {"Vzz_1e21_V_per_m2": -8.15, "asymmetry": 0.59}, "F10": {"Vzz_1e21_V_per_m2": -8.01, "asymmetry": 0.93}, "F11": {"Vzz_1e21_V_per_m2": -8.09, "asymmetry": 0.6}}}, "structure": {"cell": {"a": 4.664, "b": 4.687, "c": 15.292, "alpha": 90.35, "beta": 90.36, "gamma": 91.61}, "sites": [["Fe", "1a", 0, 0, 0], ["Fe", "1a", -0.0001, 0.0018, 0.8035], ["Fe", "1a", 0.4117, 0.5091, 0.1038], ["Fe", "1a", 0.4124, 0.502, 0.9019], ["Fe", "1a", 0.416, 0.5151, 0.7006], ["Fe", "1a", 0.4393, 0.4749, 0.31], ["Fe", "1a", 0.4655, 0.5005, 0.4948], ["Fe", "1a", 0.9204, 0.9457, 0.6096], ["Fe", "1a", 0.9484, -0.0084, 0.4024], ["Fe", "1a", 0.9899, 0.0144, 0.195], ["O", "1a", 0.1392, 0.7971, 0.7039], ["O", "1a", 0.1532, 0.81, 0.1002], ["O", "1a", 0.1547, 0.8054, 0.9017], ["O", "1a", 0.251, 0.2904, 0.4048], ["O", "1a", 0.262, 0.3104, 0.0022], ["O", "1a", 0.2621, 0.3105, 0.2024], ["O", "1a", 0.2629, 0.3083, 0.8008], ["O", "1a", 0.6304, 0.6693, 0.6036], ["O", "1a", 0.6519, 0.6863, 0.4], ["F", "1a", 0.1444, 0.7817, 0.5118], ["F", "1a", 0.1604, 0.7973, 0.293], ["F", "1a", 0.2274, 0.2798, 0.6036], ["F", "1a", 0.656, 0.7068, 0.0013], ["F", "1a", 0.6523, 0.7051, 0.803], ["F", "1a", 0.6627, 0.7065, 0.1989], ["F", "1a", 0.7399, 0.179, 0.5137], ["F", "1a", 0.7439, 0.1874, 0.705], ["F", "1a", 0.7581, 0.2051, 0.0992], ["F", "1a", 0.7545, 0.1939, 0.291], ["F", "1a", 0.76, 0.2017, 0.9016]], "relaxed_in": "r²SCAN+U (U = 2.5 eV on Fe)", "starting_structure": "a calculated one from the Materials Project"}, "ground_state": {"method": "r²SCAN+U", "program": "dft", "energy_above_hull_meV_per_atom": 23, "magnetic_order": "ferrimagnetic"}, "notes_on_the_results": {"notes": ["By Löwdin's projections, O1's p orbital along the axis of Vzz holds 1.81 electrons, and the two across it 1.68 each on average; O2's p orbital along the axis of Vzz holds 1.81 electrons, and the two across it 1.68 each on average; O3's p orbital along the axis of Vzz holds 1.81 electrons, and the two across it 1.68 each on average. These counts move charge from anions to cations, so they compare only between sites with like neighbours, and to about 0.03 electron. In our tests an imbalance of under 0.2 electron followed the gradient poorly.", "Where the asymmetry is near 1, Vzz's sign and axis say little.", "The remaining notes are on the crystal's structure and ground state.", "The electrons with a U may settle in several states, and this is the lowest that a search found in this cell."]}, "run_times": {"this_property": ["r²SCAN+U single point with electric field gradients (30 atoms, 112 k-points, spin-polarised): 2.4 min on 16 vCPUs (AMD EPYC).", "r²SCAN+U single point (30 atoms, 112 k-points, spin-polarised): 3.6 min on 16 vCPUs (AMD EPYC).", "Together these used 97 vCPU-minutes."]}}